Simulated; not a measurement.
{"formula": "Rb2AcBiSe4", "space_group": "P2/m", "property": "Bader charges", "method": {"name": "r²SCAN+rVV10, with Bader's analysis of the density", "program": "our DFT code", "known_error": "In our tests on over 100 crystals, our DFT code's and VASP's mean charges of an element differed by 0.01 e in the median, and by about 0.3 e at most, in perchlorates, where our DFT code's match a calculation with all the electrons."}, "notes": ["Sites are numbered by element in the order of the structure's list, and are given only where an element's atoms differ by 0.05 e or more.", "A Bader charge is not an oxidation state: in a salt it's usually smaller, and in an alloy it also counts how the atoms share the space.", "Our own script averages the atoms' charges, and gives any maximum of the density on a bond between two like atoms of a non-metal or metalloid to those atoms.", "The values leave out spin–orbit coupling.", "The remaining notes are on the crystal's structure and ground state.", "Without spin–orbit coupling, the gap in r²SCAN+rVV10 of a compound of Pb, Bi or Po can be far wider than the real one, as it is in PbTe and Bi₂Te₃.", "With spin–orbit coupling a gap in r²SCAN+rVV10 is usually too narrow, so it needn't be nearer the real one than the gap without."], "structure": {"cell": {"a": 7.669, "b": 4.441, "c": 8.342, "beta": 107.87}, "sites": [["Rb", "1a", 0, 0, 0], ["Rb", "1e", 0.5, 0.5, 0], ["Bi", "1f", 0, 0.5, 0.5], ["Ac", "1g", 0.5, 0, 0.5], ["Se", "2m", 0.2248, 0, 0.7061], ["Se", "2n", 0.2525, 0.5, 0.2893]], "relaxed_in": "r²SCAN+rVV10", "starting_structure": "a calculated one from the Alexandria database"}, "values": {"mean_charges_e": {"Rb": 0.79, "Bi": 1.19, "Ac": 1.99, "Se": -1.19}, "charges_of_unlike_sites_e": {"Se1": -1.13, "Se2": -1.26}, "mean_basin_volumes_Å3": {"Rb": 29.2, "Bi": 25.0, "Ac": 25.8, "Se": 40.3}}, "ground_state": {"method": "r²SCAN+rVV10", "program": "our DFT code", "energy_above_hull_meV_per_atom": 11, "magnetic_order": "none"}, "run_times": {"this_property": ["Our DFT code, r²SCAN+rVV10 single point with Bader charges (8 atoms, 140 k-points): 41 s on 4 vCPUs (Intel Xeon)."]}}